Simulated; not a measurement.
{"formula": "Se2Br2", "space_group": "P2_1/c", "property": "band gap", "method": {"name": "HSE06, without phonons or spin–orbit coupling, but for the values that name the coupling", "program": "dft", "known_error": ""}, "notes": ["HSE06's band edges were sought on its k-mesh, at points where the ground state's bands lie at or near their edges, and where its own levels pointed to a narrower gap. So a place that symmetry doesn't fix is usually taken from those bands, and is only rough.", "Coordinates of k are in the reciprocal axes of the conventional cell.", "The remaining notes are on the crystal's structure and ground state.", "A real form can lie above another if it is made at high pressure or temperature. DFT can also misrank two forms, as r²SCAN puts rutile above anatase, and hcp Co above bcc."], "structure": {"cell": {"a": 7.347, "b": 14.042, "c": 4.911, "beta": 95.43}, "sites": [["Se", "4e", 0.1063, 0.139, 0.4203], ["Se", "4e", 0.2938, 0.0441, 0.681], ["Br", "4e", 0.1678, 0.645, 0.8456], ["Br", "4e", 0.454, 0.1492, 0.0146]], "relaxed_in": "r²SCAN+rVV10", "starting_structure": "a measured one from the Crystallography Open Database"}, "values": {"band_gap_eV": 2.53, "gap_type": "indirect", "valence_top_at": "near k = (0.46, 0.08, −0.4)", "conduction_bottom_at": "zone-boundary point k = (0, 0.5, 0.5)", "least_direct_gap_eV": 2.76, "least_direct_gap_at": "near k = (0.04, 0.08, −0.45)", "band_gap_with_spin_orbit_eV": 2.49}, "ground_state": {"method": "r²SCAN+rVV10", "program": "dft", "energy_above_hull_meV_per_atom": 10, "band_gap_eV": 1.8, "magnetic_order": "none"}, "notes_on_the_results": {"notes": ["The gap with spin–orbit coupling is HSE06's, less the 0.04 eV that the coupling takes from the gap in r²SCAN on this structure.", "The remaining notes are on the crystal's structure and ground state.", "Another structure of this formula, a measured one (COD 7222752) in space group Aea2, lies 9 meV per atom below the crystal."]}, "run_times": {"this_property": ["HSE06 single point with band energies (16 atoms, 20 k-points, bands at 9 k-points): 49 s on 32 vCPUs (Intel Xeon).", "r²SCAN single point (16 atoms, 20 k-points): 14 s on 4 vCPUs (Intel Xeon).", "r²SCAN single point (16 atoms, 80 k-points): 17 s on 16 vCPUs (Intel Xeon).", "r²SCAN single point with band energies, 2 runs (16 atoms, 20 k-points): 10 s (bands at 46 k-points) and 13 s (bands at 60 k-points) on 16 vCPUs.", "r²SCAN single point with band energies (16 atoms, 20 k-points, bands at 15 k-points): 20 s on 4 vCPUs (Intel Xeon).", "r²SCAN+SOC single point with band energies (16 atoms, 20 k-points, with a search for the band edges over many further k-points): 24 s on 16 vCPUs (Intel Xeon).", "Together these used 45 vCPU-minutes.", "Of these, the runs added for a study of the band edges with spin–orbit coupling (methods run: r²SCAN, r²SCAN+SOC) used 19 vCPU-minutes.", "A calculation may also rest on runs that weren't added for it."]}}